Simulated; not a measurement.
{"material": "amorphous Zn₅₈Si₂₉Al₁₃ oxide", "family": "amorphous oxide semiconductors", "design": {"base": "Zn", "second": "Al", "second_percent": 13, "third": "Si", "third_percent": 29, "fourth": null, "fourth_percent": 0}, "nominal_atomic_percent": {"Al": 5.52, "O": 57.54, "Si": 12.31, "Zn": 24.63}, "method": "One cell of this glass, which learned potentials quenched from the melt and DFT then relaxed. One cell's values scatter about the glass's. Springs kept the hot anions from pairing. So fast a quench leaves more disorder than a real glass has, and the composition may really crystallise or unmix. VASP then calculated the cells in r²SCAN+rVV10 at one k-point, without spin. A cell counts as relaxed if no force is over 0.15 eV/Å. A learned potential proposes how the ions follow a strain or a field, and directions in which it slides are pinned. That can leave one cell's modulus a fifth too high. The moduli are Voigt's averages, an upper bound. Neighbours are counted within 1.32 times the cation's usual distance to its three nearest anions, and their means are over the cations. The mean bond length averages each kind of bond's median. The formation energy is from the elements' crystals and molecules, whose runs had their own cutoff and k-meshes, with no correction. The electrons' responses are plain r²SCAN's. The spectrum is of independent electrons on a finer mesh, with the empty bands raised by HSE06's shift. Tauc's line is fitted where α is 30,000 to 200,000 per cm, and no gap is given where it ends well below the cells' lowest transitions. The index is at 633 nm, from ε∞ in a finite field, with that spectrum's dispersion.", "check_against_measurements": {"summary": "Against measurements on dense films and bulk glasses of oxides and oxynitrides, this method's mean error, and its root-mean-square error in a change, were: density 1% low and 5% (45 cases); Young's modulus 18% low and 21% (29 cases); index 1% high and 3% (34 cases); dielectric constant κ 3% low and 37% (76 cases); Tauc gap 13% low and 23% (31 cases, and 1 with no value). Over amorphous materials of all sorts, they were 1% high and 2% for 50 bond lengths, and 1% high and 13% for 53 coordination numbers. No formation energy or thermal conductivity was compared.", "properties": {"density": {"bar": "met", "least_change_taken_as_resolved": "12%"}, "Young's modulus": {"bar": "missed, with an error in a change of 21% (23% among films), against a bar of 11% and 64% for predicting no change", "least_change_taken_as_resolved": "26%"}, "refractive index": {"bar": "missed, with an error in a change of 4.1% among films, against a bar of 3.5% and 19% for predicting no change", "least_change_taken_as_resolved": "7%"}, "dielectric constant κ": {"bar": "missed, with an error in a change of 37% (45% among films), against a bar of 15% and 90% for predicting no change", "least_change_taken_as_resolved": "57%"}, "mean bond length": {"bar": "missed, with an error in a change of 2.7% among films, against a bar of 2% and 22% for predicting no change", "least_change_taken_as_resolved": "4%"}, "mean coordination number": {"bar": "missed, with an error in a change of 13% (15% among films), against a bar of 10% and 69% for predicting no change", "least_change_taken_as_resolved": "17%"}}}, "atoms_in_the_cell": {"Al": 4, "O": 57, "Si": 13, "Zn": 25}, "density_g_per_cm3": 4.204, "youngs_modulus_gpa": 85.819, "mean_coordination": 4.262, "mean_bond_length_angstrom": 1.875, "formation_energy_ev_per_atom": -2.285, "static_dielectric_constant": 9.683, "refractive_index": 1.763, "bulk_modulus_gpa": 88.005, "shear_modulus_gpa": 32.083, "electronic_dielectric_constant": 3.038, "hse06_gap_between_levels_at_gamma_ev": 3.981, "failures": [], "structure_from_the_learned_potential": {"cubic_cell_side_angstrom": 10.623, "positions_angstrom": {"Al": [[7.907, 3.615, 5.147], [9.648, 2.233, 0.285], [1.096, 6.876, 6.379], [8.242, 10.147, 10.282]], "O": [[1.579, 6.706, 0.152], [6.276, 3.042, 8.204], [0.577, 9.045, 2.621], [7.504, 9.444, 6.392], [9.245, 1.848, 1.978], [7.106, 5.321, 4.874], [9.688, 3.109, 4.551], [4.555, 6.819, 10.329], [4.964, 3.363, 3.18], [2.735, 0.8, 0.871], [1.977, 3.982, 6.779], [9.367, 7.352, 3.753], [6.393, 10.564, 3.643], [0.069, 2.243, 7.387], [2.705, 6.319, 5.799], [1.542, 0.573, 5.593], [9.946, 9.82, 7.358], [0.206, 5.279, 9.116], [9.547, 6.975, 0.546], [3.562, 9.585, 6.03], [3.859, 9.804, 9.947], [2.571, 4.226, 4.203], [3.701, 0.72, 4.029], [5.724, 10.345, 8.133], [3.47, 8.552, 2.946], [0.739, 2.463, 0.301], [8.513, 4.279, 6.712], [10.347, 4.298, 2.425], [3.73, 1.608, 6.539], [1.229, 6.558, 3.007], [5.497, 6.012, 7.918], [1.138, 1.204, 2.717], [6.555, 8.08, 2.233], [9.135, 0.967, 9.832], [0.036, 5.621, 5.748], [7.178, 5.549, 1.502], [4.556, 4.358, 5.916], [2.896, 5.853, 8.601], [6.836, 2.16, 5.368], [9.533, 0.256, 4.575], [2.663, 3.316, 1.803], [8.809, 9.694, 1.287], [5.294, 7.794, 5.308], [4.457, 4.218, 9.676], [8.822, 7.3, 7.217], [1.97, 0.849, 8.853], [7.591, 5.563, 9.577], [9.05, 3.889, 0.237], [6.582, 3.317, 0.193], [4.82, 1.581, 9.843], [7.751, 3.489, 3.243], [6.492, 10.37, 0.032], [8.304, 8.876, 9.084], [4.073, 5.602, 2.399], [0.898, 8.152, 5.112], [1.11, 9.659, 10.336], [1.024, 7.435, 8.02]], "Si": [[2.412, 10.549, 10.103], [7.592, 4.59, 0.237], [5.512, 3.003, 9.624], [1.473, 6.353, 9.157], [3.576, 4.122, 2.855], [4.425, 5.768, 9.127], [0.317, 7.757, 3.584], [8.595, 8.912, 7.46], [5.23, 0.009, 9.597], [2.995, 4.682, 5.775], [3.16, 0.456, 5.548], [1.761, 2.007, 1.451], [9.291, 3.165, 2.936]], "Zn": [[7.691, 0.309, 5.154], [8.764, 6.294, 5.522], [10.577, 5.242, 0.665], [10.609, 1.761, 5.52], [9.048, 6.827, 9.217], [6.319, 4.8, 3.109], [3.309, 7.998, 4.886], [2.138, 2.255, 7.586], [8.371, 7.396, 2.038], [5.458, 9.17, 6.719], [2.532, 10.299, 2.742], [7.117, 4.795, 7.88], [5.415, 8.788, 3.645], [6.984, 10.036, 1.935], [10.615, 0.629, 8.535], [2.812, 6.989, 1.778], [0.651, 4.921, 4.009], [0.261, 8.352, 0.681], [5.594, 6.036, 5.945], [0.157, 9.841, 5.659], [10.006, 0.088, 2.663], [10.418, 4.188, 7.368], [5.671, 6.873, 1.108], [5.456, 1.634, 3.802], [5.363, 2.567, 6.591]]}}, "structure_relaxed_by_dft": {"cubic_cell_side_angstrom": 10.605, "positions_angstrom": {"Al": [[7.878, 3.608, 5.136], [9.626, 2.273, 0.259], [1.131, 6.862, 6.387], [8.205, 10.2, 10.206]], "O": [[1.548, 6.557, 0.163], [6.271, 3.036, 8.202], [0.554, 9.08, 2.68], [7.485, 9.408, 6.369], [9.235, 1.881, 1.955], [7.095, 5.325, 4.853], [9.657, 3.122, 4.55], [4.467, 6.828, 10.325], [4.94, 3.322, 3.129], [2.729, 0.792, 0.866], [2.013, 3.921, 6.743], [9.361, 7.312, 3.774], [6.416, 10.535, 3.605], [0.067, 2.259, 7.372], [2.726, 6.285, 5.785], [1.546, 0.58, 5.577], [9.923, 9.804, 7.344], [0.124, 5.329, 9.019], [9.485, 6.97, 0.579], [3.534, 9.535, 6.037], [3.879, 9.772, 9.939], [2.588, 4.217, 4.174], [3.717, 0.674, 4.027], [5.74, 10.33, 8.124], [3.465, 8.525, 2.904], [0.737, 2.444, 0.26], [8.473, 4.284, 6.697], [10.332, 4.325, 2.446], [3.747, 1.569, 6.552], [1.237, 6.564, 2.994], [5.45, 6.022, 7.907], [1.153, 1.262, 2.721], [6.566, 8.044, 2.211], [9.089, 1.039, 9.759], [0.062, 5.609, 5.764], [7.136, 5.52, 1.514], [4.59, 4.332, 5.881], [2.854, 5.769, 8.58], [6.822, 2.146, 5.352], [9.531, 0.279, 4.586], [2.644, 3.353, 1.745], [8.884, 9.776, 1.199], [5.289, 7.79, 5.271], [4.483, 4.23, 9.706], [8.81, 7.278, 7.222], [1.928, 0.768, 8.841], [7.534, 5.567, 9.573], [9.068, 3.94, 0.247], [6.612, 3.277, 0.2], [4.796, 1.582, 9.829], [7.726, 3.487, 3.236], [6.485, 10.376, 0.052], [8.286, 8.881, 9.073], [4.088, 5.607, 2.383], [0.916, 8.125, 5.117], [1.212, 9.494, 10.421], [1.086, 7.466, 8.013]], "Si": [[2.413, 10.475, 10.101], [7.584, 4.582, 0.241], [5.514, 2.996, 9.628], [1.447, 6.333, 9.136], [3.573, 4.121, 2.814], [4.381, 5.763, 9.119], [0.323, 7.751, 3.591], [8.573, 8.889, 7.452], [5.229, 0.012, 9.589], [3.023, 4.647, 5.753], [3.164, 0.433, 5.549], [1.764, 2.022, 1.42], [9.271, 3.186, 2.932]], "Zn": [[7.686, 0.297, 5.141], [8.757, 6.264, 5.539], [0.013, 5.31, 0.74], [0.012, 1.787, 5.497], [9.062, 6.759, 9.204], [6.266, 4.781, 3.123], [3.302, 7.964, 4.845], [2.134, 2.208, 7.59], [8.307, 7.166, 2.124], [5.439, 9.158, 6.699], [2.526, 10.275, 2.724], [7.078, 4.806, 7.865], [5.406, 8.783, 3.608], [7.07, 9.96, 1.932], [10.566, 0.654, 8.486], [2.787, 6.999, 1.69], [0.678, 4.924, 4.023], [10.567, 8.539, 0.747], [5.582, 6.045, 5.929], [0.174, 9.82, 5.654], [10.021, 0.17, 2.693], [10.382, 4.189, 7.348], [5.619, 6.853, 1.109], [5.459, 1.612, 3.783], [5.365, 2.542, 6.597]]}}, "run_times": ["melt and quench on the learned potential PET-MAD-S 1.6 (with VASP's single points, to correct its pressure), 6 runs (99 to 101 atoms): 1,562 to 3,912 s each on 16 vCPUs (AMD EPYC, Intel Xeon).", "r²SCAN+rVV10 relaxation in VASP, 6 runs (99 to 101 atoms): 711 to 1,678 s each on 16 vCPUs (AMD EPYC, Intel Xeon).", "r²SCAN response to a field in VASP, 4 runs (99 to 101 atoms): 1,383 to 2,511 s each on 16 vCPUs (AMD EPYC).", "r²SCAN+rVV10 force constants in VASP, 4 runs (99 to 101 atoms): 1,181 to 2,147 s each on 16 vCPUs (AMD EPYC).", "r²SCAN+rVV10 elastic constants in VASP, 6 runs (99 to 101 atoms): 1,684 to 2,559 s each on 16 vCPUs (AMD EPYC, Intel Xeon).", "HSE06 levels in VASP, 4 runs (99 to 101 atoms): 265 to 499 s each on 16 vCPUs (AMD EPYC).", "r²SCAN optical spectrum in VASP, 4 runs (99 to 101 atoms): 1,210 to 1,744 s each on 16 vCPUs (AMD EPYC, Intel Xeon)."]}